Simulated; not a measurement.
{"formula": "MgGa2SnAs4", "space_group": "I-42m", "property": "point defect", "of": {"defect": "interstitial H"}, "method": {"name": "r²SCAN+rVV10 supercell at one k-point, searched from several starting structures in PBEsol, corrected for its size, and set against HSE06's band edges", "program": "VASP 6.6.1, with our DFT code for the band edges and the permittivity, and pydefect 0.10.1 for the correction", "known_error": "Hydrogen's levels were 0.07 eV from measured ones on average in eight semiconductors; formation energies were 0.5 eV off for Schottky and Frenkel pairs, nearly all in halides, and a like calculation of neutral oxygen vacancies was 0.8 eV off."}, "notes": ["Charges from +1 to −1 were calculated, in a supercell of 48 atoms whose images lie 10.9 Å apart. There, at one mean-value k-point, away from Γ, VASP relaxed ten defect structures with PBEsol, and then, with r²SCAN+rVV10, the best at each charge that the defect held. A relaxation stops, often at its first step in the second functional, once it is predicted to gain under 4 meV more in the first or 8 meV in the second, and that gain is counted. One that runs out of steps may have up to 50 meV left. The size correction (after Kumagai and Oba) uses a static permittivity of 13.2 to 13.4 by axis.", "H₂ is taken as no richer than at 1000 K and 1 bar, and all else is at 0 K.", "Only its likeliest places were calculated, so a lower one may have been missed. Only the nearest neighbours are listed, so longer bonds may be left out.", "The remaining notes are on the crystal's structure and ground state.", "With spin–orbit coupling a gap in r²SCAN+rVV10 is usually too narrow, so it needn't be nearer the real one than the gap without."], "caution": "The crystal's structure or ground state is in some doubt; see the notes after the results.", "structure": {"cell": {"a": 5.819, "c": 11.735}, "sites": [["Mg", "2a", 0, 0, 0], ["Ga", "4d", 0, 0.5, 0.25], ["Sn", "2b", 0, 0, 0.5], ["As", "8i", 0.2471, 0.2471, 0.1333]], "relaxed_in": "r²SCAN+rVV10", "starting_structure": "a calculated one from the Alexandria database"}, "values": {"host_band_gap_eV": 1.17, "stable_charges": [1, -1], "transition_levels": [{"charges": "+1/-1", "above_valence_band_eV": 0.86, "below_conduction_band_eV": 0.3}], "formation_energy_with_fermi_level_at_valence_band_top_eV": {"+1": 1.09, "-1": 2.81}, "formation_energy_with_fermi_level_in_mid_gap_eV": 1.67, "growth_for_these_energies": {"favours_the_defect": "most", "chemical_potentials_from_elements_at_0_K_eV": {"H": -0.71}, "in_equilibrium_with": ["H₂ gas at 1000 K and 1 bar"]}}, "ground_state": {"method": "r²SCAN+rVV10", "program": "our DFT code", "energy_above_hull_meV_per_atom": 24, "magnetic_order": "none"}, "notes_on_the_results": {"notes": ["Aligned by the mean electrostatic potential, HSE06's valence-band top lies 0.17 eV below r²SCAN+rVV10's, and its conduction-band bottom 0.19 eV above r²SCAN+rVV10's, whose gap is 0.81 eV with the supercell's settings. These values leave out spin–orbit coupling, which narrows the ground state's gap by 0.10 eV. Unless it is said below, a deep level stays put while those edges move, so its depth changes by that edge's shift.", "The level (+1/−1) takes more than one electron at once (negative U), and there the charge 0 lies 0.30 eV higher by a hydrogen-like estimate.", "At a charge of +1, it has 1 As at 1.51 Å. At a charge of −1, it has 1 Ga at 1.67 Å and 1 Mg at 2.11 Å, and one Ga atom has moved 0.8 Å towards it.", "The remaining notes are on the crystal's structure and ground state.", "At its size, the gap in r²SCAN+rVV10 is typically 20 to 40% too narrow, by our tests, and can be under half the real one."]}, "run_times": {"this_property": ["Our DFT code, r²SCAN single point, 2 runs (8 atoms): 5 s (75 k-points) and 13 s (200 k-points) on 4 vCPUs (Intel Xeon).", "Our DFT code, r²SCAN single point with band energies, 3 runs (8 atoms): from 6 s (5×5×5 k-mesh, bands at 4 k-points) to 12 s (147 k-points, bands at 70 k-points) on 4 vCPUs, summing to 28 s.", "Our DFT code, HSE06 single point with band energies (8 atoms, 75 k-points, bands at 1 k-point): 58 s on 16 vCPUs (Intel Xeon).", "Our DFT code, r²SCAN DFPT Γ-point phonons, permittivity and Born charges with their ground state (8 atoms, 147 k-points, further k-points of its own for the field's response): 62 s on 16 vCPUs (AMD EPYC).", "pydefect, finite-size charge corrections, 10 runs: 2 to 3 s each on 4 vCPUs (Intel Xeon), summing to 22 s.", "Its runs, timed or not, include those on the perfect crystal, and any on an element, but not those behind its hull of competing phases."]}}